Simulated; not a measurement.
{"formula": "AgSb3S5", "space_group": "C2/m", "property": "band gap under pressure", "method": {"name": "r²SCAN, from cells of slightly less and more volume with the shape and atoms relaxed, at 0 K", "program": "dft", "known_error": "In our tests of r²SCAN on nine mostly stiff crystals without moments, the gap's dE/d ln V was on average 1.0 eV from the measured one and its dE/dP 7 meV per GPa, though a soft crystal's error per GPa can be many times that."}, "notes": ["The slopes leave out spin–orbit coupling, which can change them.", "The remaining notes are on the crystal's structure and ground state.", "r²SCAN puts Cu's and Ag's filled d levels too high, so such a compound's gap is typically 0.6 to 1.1 eV too narrow, and can close."], "caution": "Some of these results are doubtful; see the notes after them.", "structure": {"cell": {"a": 13.368, "b": 3.936, "c": 16.307, "beta": 96.68}, "sites": [["Ag", "2a", 0, 0, 0], ["Ag", "2d", 0, 0.5, 0.5], ["Sb", "4i", 0.0201, 0, 0.2871], ["Sb", "4i", 0.2449, 0, 0.613], ["Sb", "4i", 0.285, 0, 0.1057], ["S", "4i", 0.0748, 0, 0.863], ["S", "4i", 0.145, 0, 0.4413], ["S", "4i", 0.3452, 0, 0.9671], ["S", "4i", 0.3515, 0, 0.7538], ["S", "4i", 0.4051, 0, 0.3528]], "relaxed_in": "r²SCAN", "starting_structure": "a guess, made by putting other elements into another crystal's structure, and relaxing or resizing it with learned potentials"}, "values": {"gap_slope_with_pressure_meV_per_GPa": 0.4, "gap_slope_with_log_volume_eV": -0.01, "least_direct_gap_slope_with_log_volume_eV": 0.15, "hydrostatic_bulk_modulus_GPa": 34.8}, "ground_state": {"method": "r²SCAN", "program": "dft", "energy_above_hull_meV_per_atom": 35, "band_gap_eV": 0.4, "band_gap_with_spin_orbit_eV": 0.34, "magnetic_order": "none"}, "notes_on_the_results": {"notes": ["With 2% less and more volume (steps of 0.02 in ln V), and the shape and atoms relaxed, the pressure changes by +0.75 and −0.64 GPa, which is a bulk modulus of 34.8 GPa. Each 1% of volume changes a by 0.51%, b by 0.19% and c by 0.33%, and the angles too.", "The r²SCAN gap changes by −3 meV when squeezed and by −3 meV when stretched, so dE/d ln V is −0.01 eV and dE/dP is 0.4 meV per GPa. The two sides differ, so that slope is rough.", "The least direct gap changes by −7 meV when squeezed and by 0 meV when stretched, so its dE/d ln V is 0.15 eV and its dE/dP is −4.4 meV per GPa. The two sides differ, so that slope is rough.", "Its elastic constants didn't settle whether the structure is mechanically stable, and these results are for it with its symmetry kept.", "A slope of under 1 eV in the volume is within the method's error, so even its sign is unsure."]}, "run_times": {"this_property": ["r²SCAN relaxation in a fixed cell, 9 runs (18 atoms, 120 k-points): from 22 s (4 steps) to 64 s (6 steps) on 16 vCPUs (AMD EPYC), summing to 5.7 min.", "r²SCAN single point with band energies, 3 runs (18 atoms): from 10 s (54 k-points, bands at 34 k-points) to 14 s (80 k-points, bands at 35 k-points) on 16 vCPUs (AMD EPYC), summing to 36 s.", "Together these used 1.7 vCPU-hours."]}}